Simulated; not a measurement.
{"formula": "LiYbCu2P2", "space_group": "P-3m1", "property": "Bader charges", "method": {"name": "r²SCAN, with Bader's analysis of the density", "program": "our DFT code", "known_error": "In our tests on over 100 crystals, our DFT code's and VASP's mean charges of an element differed by 0.01 e in the median, and by about 0.3 e at most, in perchlorates, where our DFT code's match a calculation with all the electrons."}, "notes": ["A Bader charge is not an oxidation state: in a salt it's usually smaller, and in an alloy it also counts how the atoms share the space.", "Our own script averages the atoms' charges, and gives any maximum of the density on a bond between two like atoms of a non-metal or metalloid to those atoms.", "Electrons between the atoms, as in an electride, count as an atom's unless the density has a maximum there.", "The values leave out spin–orbit coupling.", "The remaining notes are on the crystal's structure and ground state.", "r²SCAN binds trivalent Yb too weakly, by about 0.6 eV for each Yb atom beyond its usual error, and divalent YbCl₂ by 0.4, in our tests against measurement. It also puts Yb's filled 4f levels too high, which narrows the gap of a compound of divalent Yb or closes it."], "caution": "The crystal's structure or ground state is in some doubt; see the notes after the results.", "structure": {"cell": {"a": 3.955, "c": 6.537}, "sites": [["Li", "1a", 0, 0, 0], ["Yb", "1b", 0, 0, 0.5], ["Cu", "2d", "1/3", "2/3", 0.1642], ["P", "2d", "1/3", "2/3", 0.7641]], "relaxed_in": "r²SCAN", "starting_structure": "a calculated one from the Materials Project"}, "values": {"mean_charges_e": {"Li": 0.86, "Yb": 1.55, "Cu": 0.06, "P": -1.26}, "mean_basin_volumes_Å3": {"Li": 3.1, "Yb": 14.9, "Cu": 13.5, "P": 21.8}}, "ground_state": {"method": "r²SCAN", "program": "our DFT code", "energy_above_hull_meV_per_atom": 0, "magnetic_order": "antiferromagnetic"}, "notes_on_the_results": {"notes": ["The remaining notes are on the crystal's structure and ground state.", "DFT often gives a metal weak moments that the real one lacks, so this one's may not be real.", "Spin–orbit coupling takes the ground state's density of states at the Fermi level from 0.69 to 0.98 per eV per atom. So large a change may come from a sharp peak, and is then unreliable.", "Spin–orbit coupling takes the ground state's largest spin moment from 0.38 to 0.23 μB."]}, "run_times": {"this_property": ["Our DFT code, r²SCAN single point with Bader charges (12 atoms, 768 k-points, spin-polarised): 81 s on 16 vCPUs (AMD EPYC)."]}}